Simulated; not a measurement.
{"material": "P6₃/mmc Cd(0001) on Pm-3m ScAl₃(111)", "family": "joints between two conductors", "design": {"substrate": "ScAl3", "film": "Cd", "fit": 1}, "method": "One abrupt interface between two stoichiometric slabs in vacuum, at 0 K, with the film strained to the substrate. Each crystal was relaxed beforehand in r²SCAN+rVV10 in VASP. The learned potential PET-MAD ranked its faces and endings, and with D3 chose the arrangement, and but for a ferromagnet set the film's thinning and inner displacements and each slab's far face, which DFT holds as they are. r²SCAN+rVV10 in our DFT code (PAW, 480 eV, dipole correction) relaxed up to 6 Å on each side of the interface, and the same atoms of each slab alone, for up to three pairs of endings. The values are those of the pair with the highest work of separation less what its two cuts cost in the potential.", "check_against_measurements": {"summary": "The works were compared with published values for 30 pairs. The 6 pairs of solid elements, whose values rest on estimated surface energies, were 0.27 J/m² off (root mean square), but the 24 of a metal on a carbide, nitride or boride, mostly measured as liquid drops and then raised by 28% (the median by which the solid metals' calculated surface energies exceed their liquids' measured surface tensions), were 1.3 J/m² too high on average, and their differences hardly beat predicting none (1.15 against 1.26 J/m²). The work functions of 41 faces, nearly all of elements, were 0.31 eV off, and 0.11 eV too low on average. Works between other compounds, and the distance, are unchecked. About a fifth of the library was added after this comparison: most of its magnets, ordered alloys and semimetals, every crystal of over 24 atoms, and those with Pr, Nd or a noble gas.", "properties": {"work of separation": {"bar": "missed, with an error in a change of 1.18 J/m², against a bar of 0.45 and 1.44 for predicting no change", "least_change_taken_as_resolved": "1.45 J/m²"}, "contact potential": {"bar": "missed, with an error in a change of 0.41 eV, against a bar of 0.30 and 0.82 for predicting no change", "least_change_taken_as_resolved": "0.45 eV"}}}, "warnings": ["Nothing tests whether the two crystals would react, or whether this interface could be grown. Other faces, endings or oxygen contents can give very different values."], "substrate": {"formula": "ScAl3", "space_group": "Pm-3m", "lattice_lengths_A": [4.079, 4.079, 4.079], "face": "(111)", "cells_in_the_ending": 1, "outer_planes_before_relaxing": "ScAl₃, ScAl₃ at 2.4 Å", "bare_work_function_eV": 4.36}, "film": {"formula": "Cd", "space_group": "P6_3/mmc", "lattice_lengths_A": [2.981, 2.981, 5.549], "face": "(0001)", "cells_in_the_ending": 1, "outer_planes_before_relaxing": "Cd, Cd at 2.8 Å", "bare_work_function_eV": 3.97}, "fit": "4 cells of Cd(0001) on 1 of ScAl₃(111), with [1-210] along [10-1], in 28.8 Å² and 40 atoms; the film is strained by −3.2% and −3.2% in the plane and +6.7% along its normal", "values": {"work_of_separation_J_per_m2": 1.51, "shortest_distance_across_A": 3.0, "contact_potential_eV": -0.39}, "standard_errors": {}, "definitions": {"work_of_separation_J_per_m2": "The energy to part the interface into two relaxed slabs, with the film still strained.", "shortest_distance_across_A": "The shortest distance between an atom of the substrate and one of the film.", "contact_potential_eV": "The film's work function less the substrate's, on the bare faces that join."}, "search": ["the learned potential PET-MAD, with D3's dispersion, relaxed 32 placings, and has a work of separation of 1.63 J/m² for this one", "ScAl₃ ends, before relaxing and in one cell of its face, in ScAl₃, ScAl₃ at 2.4 Å", "Cd ends, before relaxing and in one cell of its face, in Cd, Cd at 2.8 Å"], "other_endings": [], "bonding": "shortest distance across 3.00 Å (Cd–Al, the film's atom first); contacts within 1.17 times their covalent radii and 0.7 Å of both atoms' shortest: Cd–Al 20.8 per nm² at 3.00–3.01 Å, Cd–Sc 10.4 per nm² at 3.07–3.08 Å", "structure": {"cell_A": [[5.769, 0.0, 0.0], [-2.885, 4.996, 0.0], [0.0, 0.0, 38.4]], "symbols": "Sc Al Al Al Sc Al Al Al Sc Al Al Al Sc Al Al Al Sc Al Al Al Cd Cd Cd Cd Cd Cd Cd Cd Cd Cd Cd Cd Cd Cd Cd Cd Cd Cd Cd Cd", "substrate_atoms": 20, "positions_from_the_learned_potential_A": [[-0.0, 3.33, 7.3], [4.31, 0.85, 7.22], [2.88, 3.31, 7.21], [1.46, 0.85, 7.21], [5.77, 0.0, 9.68], [1.45, 2.49, 9.62], [2.88, 0.01, 9.61], [4.31, 2.49, 9.62], [2.88, 1.67, 12.0], [-1.44, 4.16, 12.0], [-0.0, 1.67, 12.0], [1.44, 4.16, 12.0], [0.0, 3.33, 14.33], [4.33, 0.83, 14.35], [2.89, 3.33, 14.35], [1.44, 0.83, 14.35], [-2.88, 4.99, 16.65], [1.47, 2.48, 16.75], [2.89, 0.03, 16.75], [4.3, 2.48, 16.75], [2.88, 1.63, 31.19], [2.88, 3.29, 28.23], [2.87, 1.63, 25.27], [2.89, 3.32, 22.4], [2.89, 1.64, 19.7], [-1.45, 4.13, 31.19], [1.44, 0.8, 28.23], [-1.45, 4.13, 25.27], [1.44, 0.81, 22.43], [-1.44, 4.15, 19.25], [-0.01, 1.63, 31.19], [-0.0, 3.29, 28.23], [-0.01, 1.63, 25.27], [0.0, 3.32, 21.85], [0.0, 1.65, 19.27], [1.43, 4.13, 31.19], [4.32, 0.8, 28.23], [1.43, 4.13, 25.27], [4.34, 0.81, 22.42], [1.46, 4.15, 19.24]], "relaxed_positions_A": [[-0.0, 3.33, 7.3], [4.31, 0.85, 7.22], [2.88, 3.31, 7.21], [1.46, 0.85, 7.21], [5.77, 0.0, 9.68], [1.45, 2.49, 9.62], [2.88, 0.01, 9.61], [4.31, 2.49, 9.62], [2.88, 1.67, 12.0], [-1.44, 4.16, 12.0], [0.0, 1.67, 12.0], [1.44, 4.16, 12.0], [0.01, 3.33, 14.34], [4.33, 0.83, 14.36], [2.89, 3.32, 14.36], [1.45, 0.83, 14.36], [-2.87, 4.99, 16.66], [1.47, 2.48, 16.75], [2.9, 0.01, 16.76], [4.32, 2.48, 16.76], [2.89, 1.66, 31.33], [2.89, 3.32, 28.38], [2.89, 1.65, 25.42], [2.86, 3.36, 22.54], [2.91, 1.65, 20.01], [-1.44, 4.15, 31.33], [1.45, 0.82, 28.38], [-1.44, 4.15, 25.42], [1.41, 0.83, 22.55], [-1.43, 4.15, 19.25], [0.01, 1.66, 31.33], [0.01, 3.32, 28.38], [0.0, 1.65, 25.42], [-0.01, 3.34, 21.84], [0.02, 1.65, 19.24], [1.45, 4.15, 31.33], [4.34, 0.82, 28.38], [1.45, 4.15, 25.42], [4.32, 0.83, 22.65], [1.47, 4.15, 19.25]], "largest_force_eV_per_A": 0.041}, "run_times": ["structure search with the learned potential PET-MAD and D3 (40 atoms): 96 s on 16 vCPUs (Intel Xeon).", "r²SCAN+rVV10 relaxation of a slab in our DFT code, 3 runs (20 to 40 atoms): 20 to 92 s each on 16 vCPUs (AMD EPYC, Intel Xeon).", "r²SCAN+rVV10 single point of a slab in our DFT code, 3 runs (20 to 40 atoms): 12 to 62 s each on 16 vCPUs (AMD EPYC, Intel Xeon)."]}